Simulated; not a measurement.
{"step": "Al(CH2CHCH2)* → Al* + CH2CHCH2*", "face": "RhAl(110)", "about": "Part of a network of reactions for the thermal atomic layer deposition of RhAl on itself. The slab was cut from the crystal at rev-vdW-DF2's lattice (a = 2.990 Å), and is 6.4 Å thick, with its lowest 50% of atoms held and Al and Rh outermost. In rev-vdW-DF2 it had the lowest surface energy of 8 endings of 5 low-index faces that aren't polar, each in its smallest cell, at chemical potentials midway between those of the film's equilibria with its two neighbouring solids. In rev-vdW-DF2's tests of this slab with Cl, CO and an adatom, a finer k-mesh than the energies' moved an energy of adsorption by up to 0.04 eV (2.3%), a wider cell (where the site was the same) by 0.009 eV (0.5%), and more held layers by 0.06 eV (3.7%), where the percentages are of those energies' mean size.", "method": "Plane-wave PAW DFT in our DFT code. rev-vdW-DF2 made the structures and vibrations, from starts that learned potentials proposed, and r²SCAN+rVV10, optB88-vdW and RPBE are single points on those structures. optB88-vdW is close kin to rev-vdW-DF2, so their agreement shows little, and RPBE has no dispersion, so it binds large fragments too weakly. A star marks what is adsorbed. Each fragment is alone in its cell on a clean face, where a film that grows is crowded and rough. Energies are electronic, with no zero-point energy unless they say so. The slab is Al32Rh32, with its lowest 32 atoms held, in a cell of 1.01 nm² by 25 Å, with a dipole correction. Its k-mesh is 2×2 shifted for structures and 3×3 for energies, which are extrapolated from a Gaussian smearing of 0.2 eV. Each energy had a search for lower electronic states. rev-vdW-DF2's also tested for a magnet, and the other methods have spin only where it found one. Wavenumbers are with the slab held still, so by the reduced mass the stretch of a bond to one of its atoms is too low, by up to about half where that atom is much the lighter. Reactants and products are each at their lowest found, and apart, from runs that aren't among those timed here. Atoms count as bonded within 1.22 times the sum of their covalent radii plus 0.1 Å, and hollows of different stacking aren't told apart.", "search": "The learned potential PET-MAD began 32 scans, and refined the lowest, which it also tried at 24 other places. Another learned potential climbed from 32 copies of the lowest tops. DFT tried 2 of the lowest paths, and a lower one may exist. Moves between sites and conformers are taken to be faster than the step. One calculator jumped between all these structures, which is the likely cause of any warning on its trajectory's energy.", "known_errors": ["Against 15 barriers of small molecules on Ru, Rh, Ir and NiAl, derived from measurements (three are those of functionals that match molecular beams, one of them RPBE), the mean absolute error was 0.41 eV (46% of the mean size) in rev-vdW-DF2, 0.50 (55%) in r²SCAN+rVV10, 0.35 (39%) in optB88-vdW and 0.16 (18%) in RPBE. On average rev-vdW-DF2 put the 7 from the gas 0.56 eV (77%) too low, the 5 splittings on the surface 0.29 eV (31%) too low and the 3 recombinations 0.28 eV (22%) too high. In rev-vdW-DF2, 29 differences between them of over 0.2 eV (0.87 on average) were 58% off, and 86% had the right sign. So rev-vdW-DF2 missed our pass mark (0.2 eV and 25%, with differences under 50% off and 85% right in sign). RPBE met it. Trends between faces are barely tested. No measured case had a halogen, a precursor or a large ligand, or was on Mo or a silicide.", "In all 26 whole reactions that were checked against tabulated enthalpies (of metal halides, carbonyls and RuO₄), all four methods put the way from the gaseous precursor to the film too far uphill, by a mean 1.6 to 1.9 eV a molecule (47% to 57% of the mean size). Their spread doesn't show this error, and how it's shared among the steps is unknown.", "A random 162 steps were searched again on PET-MAD alone, about three times as hard and from another seed. In rev-vdW-DF2 its top was over 0.1 eV lower (about 14% of a typical barrier) in 24, and that much higher in 11. Only 10 of the lower ones were converged saddles that lead to the products, and those were at most 0.5 eV lower.", "As a test of the program alone, VASP made r²SCAN+rVV10 single points on the same structures for 1099 steps of smaller fragments without spin. Its barriers differed from our DFT code's by a mean 0.004 eV (0.6% of their mean size), and by at most 0.03."], "outcome": "The top is a saddle that was converged on DFT's forces, with a negative curvature along its mode. DFT relaxations from its two sides gave the structures before and after it. Those could stop at 0.05 eV/Å, so either may be a shelf and no true minimum.", "top_above_the_reactants_eV": {"rev-vdW-DF2": 0.6, "r²SCAN+rVV10": 0.66, "optB88-vdW": 0.72, "RPBE": 1.16, "range": "0.56 eV, 71% of their mean size (0.12 eV without RPBE)"}, "reaction_energy_eV": {"rev-vdW-DF2": -0.05, "r²SCAN+rVV10": -0.02, "optB88-vdW": 0.08, "RPBE": 0.44, "range": "0.49 eV, 332% of their mean size (0.13 eV without RPBE)", "signs": "differ"}, "rates": {"about": "By transition-state theory, at kT/h over the highest in free energy of the top and the two sides, with no tunnelling, diffusion or count of equivalent paths. Where two fragments meet, a constant is per site, and is to be multiplied by both coverages. The adsorbate's atoms vibrate harmonically on a rigid slab, with imaginary modes and those under 50 cm⁻¹ raised to that, which understates the entropy of what is loosely bound.", "°C": [200, 300, 400], "forward": {"rev-vdW-DF2_zero_point_change_to_the_top_eV": -0.03, "rev-vdW-DF2_prefactor_over_the_top_at_300_°C_per_s": "1.5e+11", "log10_rate_constant_per_s": {"rev-vdW-DF2": [5.1, 6.2, 6.9], "r²SCAN+rVV10": [4.6, 5.7, 6.5], "optB88-vdW": [3.9, 5.1, 6.0], "RPBE": [-0.8, 1.3, 2.7], "range": [5.9, 4.9, 4.2], "range_without_RPBE": [1.2, 1.1, 0.9]}}, "backward": {"rev-vdW-DF2_zero_point_change_to_the_top_eV": -0.05, "rev-vdW-DF2_prefactor_over_the_top_at_300_°C_per_s": "1.9e+12", "log10_rate_constant_per_s": {"rev-vdW-DF2": [5.7, 6.9, 7.7], "r²SCAN+rVV10": [5.5, 6.7, 7.6], "optB88-vdW": [5.9, 7.0, 7.8], "RPBE": [5.1, 6.3, 7.2], "range": [0.8, 0.7, 0.6], "range_without_RPBE": [0.4, 0.3, 0.2]}}}, "in_rev-vdW-DF2": {"apart": {"Al(CH2CHCH2)*": "Al to 2 Al and 2 Rh", "Al*": "Al to 2 Al and 2 Rh", "CH2CHCH2*": "C to 1 Rh (×3)"}, "along_the_path": {"before": {"eV_against_the_top_on_the_structures_mesh": -0.53, "parting_Al1–C2_Å": 2.06, "bonded": "Al to 2 Al and 2 Rh; C to 1 Rh"}, "top": {"eV_against_the_top_on_the_structures_mesh": 0.0, "parting_Al1–C2_Å": 2.92, "bonded": "Al to 2 Al and 2 Rh; C to 1 Al; C to 1 Rh (×2)"}, "after": {"eV_against_the_top_on_the_structures_mesh": -0.54, "parting_Al1–C2_Å": 4.45, "bonded": "Al to 2 Al and 2 Rh; C to 1 Rh (×3)"}}, "at_the_top": {"bonds_to_the_slab_Å": {"Al1–Rh(s)": [2.41, 2.41], "Al1–Al(s)": [2.78, 2.84], "C2–Al(s)": [2.11], "C5–Rh(s)": [2.26], "C7–Rh(s)": [2.24]}, "own_bonds_Å": {"C2–H3": 1.11, "C2–H4": 1.11, "C2–C5": 1.48, "C5–H6": 1.1, "C5–C7": 1.41, "C7–H8": 1.09, "C7–H9": 1.09}, "bader_charge_e": 0.28, "bader_charges_e": {"Al1": 1.03, "C2": -0.54, "H3": -0.05, "H4": 0.01, "C5": -0.09, "H6": 0.01, "C7": -0.14, "H8": 0.02, "H9": 0.03}, "work_function_eV": {"clean": 5.05, "with_it": 4.33}, "d_band_centre_of_the_bonded_atoms_when_clean_eV": -1.61, "largest_move_of_a_slab_atom_Å": 0.16, "wavenumbers_cm-1": "76i 106 138 155 198 281 284 339 422 474 533 759 890 913 926 957 987 1148 1189 1322 1377 1448 2788 2890 2986 2995 3076", "structure_Å": "Al1 0.00 0.00 1.75; C2 2.39 -1.65 2.06; H3 1.71 -1.31 2.86; H4 2.55 -2.74 2.21; C5 3.68 -0.91 2.04; H6 3.61 0.16 2.30; C7 4.95 -1.51 2.11; H8 5.02 -2.57 2.40; H9 5.80 -0.90 2.43; Al(s) 1.78 -1.31 0.06; Al(s) -1.75 1.27 -0.09; Rh(s) 0.90 1.21 -0.12; Rh(s) -0.85 -1.24 -0.12; Rh(s) 4.46 -1.23 -0.05"}}, "run_times": ["a search for a fragment's poses with the learned potential PET-MAD (73 atoms): 461 s on 16 vCPUs (AMD EPYC).", "a search for a step's saddles with the learned potential PET-MAD (73 atoms): 477 s on 16 vCPUs (AMD EPYC).", "rev-vdW-DF2 search for a saddle and its ends in our DFT code, with the learned potential PET-MAD choosing the steps (73 atoms): 717 s on 16 vCPUs (AMD EPYC).", "rev-vdW-DF2 relaxation of a slab in our DFT code (64 atoms): 21 s on 16 vCPUs (AMD EPYC).", "rev-vdW-DF2 single point on a slab in our DFT code, with a search for lower electronic states, 3 runs (64 to 73 atoms): 12 to 225 s each on 16 vCPUs (AMD EPYC).", "r²SCAN+rVV10 single point on a slab in our DFT code, with a search for lower electronic states, 2 runs (64 to 73 atoms): 72 to 260 s each on 16 vCPUs (AMD EPYC, Intel Xeon).", "optB88-vdW single point on a slab in our DFT code, with a search for lower electronic states, 2 runs (64 to 73 atoms): 21 to 30 s each on 16 vCPUs (AMD EPYC).", "RPBE single point on a slab in our DFT code, with a search for lower electronic states, 2 runs (64 to 73 atoms): 18 to 28 s each on 16 vCPUs (AMD EPYC).", "searches for saddles and their ends with a learned potential, and not DFT (73 atoms): 36 s on one shared H100.", "rev-vdW-DF2 force constants of an adsorbate by finite differences in our DFT code, 2 runs (73 atoms): 885 to 1,032 s each on 16 vCPUs (Intel Xeon)."]}